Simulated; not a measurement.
{"formula": "Rb2NpSe3", "space_group": "C2/m", "property": "effective masses", "method": {"name": "r²SCAN+rVV10 without spin–orbit coupling or phonons, as the bare bands' conductivity masses, averaged over each edge's carriers at 300 K", "program": "The DFT code and BoltzTraP2 26.3.1"}, "notes": ["A carrier's mass is the harmonic mean over directions.", "The distance to the next band is the least at one k-point, among the states within 0.1 eV of the edge.", "The masses are averaged over magnetic domains.", "The moments are held in their order, which a real crystal may have lost at 300 K. Another order, even of nearly the same energy, can halve or double a heavy mass.", "Values are capped at 50 mₑ. A heavier mass is only rough, and the interpolation's noise can make it far too light.", "In reality an actinide's 5f bands are much changed by spin–orbit coupling and by correlation, which are left out, so the figures for any edge that is made of them are only a rough guide.", "The remaining notes are on the crystal's structure and ground state.", "A partly filled 5f shell has several states in r²SCAN, and a calculation can end in one that is up to 0.1 eV per atom above the lowest, with another gap and another ranking of the magnetic orders.", "The ground state's moments on neptunium are the spins alone, without the orbital moments that spin–orbit coupling brings. The real moments on neptunium, and their order, may be quite different, or they may vanish.", "r²SCAN puts the filled 5f levels of neptunium too high and the empty ones too low, so the real gap may be much wider than r²SCAN's.", "With spin–orbit coupling a gap in r²SCAN+rVV10 is usually too narrow, so it needn't be nearer the real one than the gap without.", "r²SCAN+rVV10 can choose the wrong magnetic order, or give one to a crystal that really has none."], "caution": "Some of these results are doubtful; see the notes after them.", "values": {"electron_mass_mₑ": 33, "electron_masses_by_direction_mₑ": {"along b": 16, "at 2° from a": 40, "at 2° from the normal to the ab plane": "over 50"}, "electron_density_of_states_mass_mₑ": 12, "effective_density_of_conduction_states_at_300_K_per_cm3": 1e+21, "distance_to_the_next_conduction_band_of_its_spin_eV": 0.03, "hole_mass_mₑ": 5.2, "hole_masses_by_direction_mₑ": {"along b": 2.4, "along a": 6.3, "normal to the ab plane": "over 50"}, "hole_density_of_states_mass_mₑ": 6.2, "effective_density_of_valence_states_at_300_K_per_cm3": 3.9e+20, "distance_to_the_next_valence_band_of_its_spin_eV": 0.07}, "structure": {"cell": {"a": 7.639, "b": 13.185, "c": 8.265, "beta": 108.09}, "sites": [["Rb", "2a", 0, 0, 0], ["Rb", "2d", 0, 0.5, 0.5], ["Rb", "4g", 0, 0.3495, 0], ["Np", "4h", 0, 0.1681, 0.5], ["Se", "4i", 0.1882, 0, 0.6976], ["Se", "8j", 0.2398, 0.1905, 0.2957]], "relaxed_in": "r²SCAN+rVV10", "starting_structure": "a calculated one from the Alexandria database"}, "ground_state": {"method": "r²SCAN+rVV10", "program": "dft", "energy_above_hull_meV_per_atom": 0, "magnetic_order": "antiferromagnetic"}, "notes_on_the_results": {"notes": ["Electrons: 15.9 mₑ along b, 40.5 at 2° from a and 370 at 2° from the normal to the ab plane, with a harmonic mean of 33.3. Their density-of-states mass, with all bands and valleys, is 11.7 mₑ. At the edge's own wavevector, the next band of its spin lies 0.14 eV higher. Among the states within 0.1 eV of the edge, that vertical distance falls to about 0.03 eV.", "Holes: 2.40 mₑ along b, 6.30 along a and 300 normal to the ab plane, with a harmonic mean of 5.18. Their density-of-states mass, with all bands and valleys, is 6.24 mₑ. At the edge's own wavevector, the next band of its spin lies 0.18 eV lower. Among the states within 0.1 eV of the edge, that vertical distance falls to about 0.07 eV.", "The gap of these bands, 1.10 eV, is well under HSE06's, 2.20, so their edges may be other states than the real ones, or have other shapes.", "The magnetic cell is twice as large as the crystal's primitive cell. That folds the bands, so the next band can be the same one, brought from another wavevector.", "The remaining notes are on the crystal's structure and ground state.", "The ground state's band edges weren't searched for again with spin–orbit coupling, so its gap with that may be too wide."], "on_the_method": {"known_error": "We have no test on magnets or on bands as narrow as its electrons' and holes', whose masses depend strongly on the functional, and whose real carriers often hop as small polarons."}}, "run_times": {"this_property": ["r²SCAN+rVV10 single point with band energies, 4 runs (24 atoms, 64 k-points, spin-polarised): from 21 min to 34 min (both of those: bands at 320 k-points) on 16 vCPUs (Intel Xeon), summing to 1.9 h.", "BoltzTraP2, band interpolation and Boltzmann transport (24 atoms, 24 bands, 295 irreducible k-points): 6 s on 4 vCPUs (Intel Xeon).", "Together these used 30 vCPU-hours."]}}